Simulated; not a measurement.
{"formula": "Ti5MnGa2", "space_group": "I4/mmm", "property": "plasma frequency and Fermi velocity", "method": {"name": "r²SCAN", "program": "The DFT code and BoltzTraP2 26.3.1", "known_error": "In our tests on 28 metals, its plasma frequencies missed the measured ones by 13% in the median and were mostly too high, most of all in the magnets Fe and FeSn, at 1.7 and 2.6 times the measured."}, "notes": ["BoltzTraP2 interpolated the bands from 387 irreducible k-points. The sums over the Fermi surface are at 300 K, without spin–orbit coupling. The plasma frequency is Drude's, unscreened. All electrons are taken to have one mean free path λ, which isn't calculated. Correlations that make electrons heavier are left out.", "These are the figures of the magnetic order that is given, and can change much with that order.", "The remaining notes are on the crystal's structure and ground state.", "r²SCAN can give a metal moments that are too large, or that the real one lacks, and can choose the wrong order."], "values": {"plasma_frequency_eV": 2.91, "rms_fermi_velocity_1e5_m_per_s": 3.3, "resistivity_times_mean_free_path_1e-16_ohm_m2": 19.6, "lowest_plasma_frequency_eV": 2.32, "highest_plasma_frequency_eV": 3.17, "resistivity_times_mean_free_path_along_best_axis_1e-16_ohm_m2": 16.8, "resistivity_times_mean_free_path_along_worst_axis_1e-16_ohm_m2": 29.6, "spin_polarisation_of_current_percent": 22}, "structure": {"cell": {"a": 4.525, "c": 12.116}, "sites": [["Ti", "2a", 0, 0, 0], ["Ti", "8g", 0, 0.5, 0.1216], ["Mn", "2b", 0, 0, 0.5], ["Ga", "4e", 0, 0, 0.2486]], "relaxed_in": "r²SCAN", "starting_structure": "a calculated one from the Alexandria database"}, "ground_state": {"method": "r²SCAN", "program": "dft", "energy_above_hull_meV_per_atom": 93, "magnetic_order": "ferrimagnetic"}, "notes_on_the_results": {"notes": ["The plasma frequency is 3.17 eV in the ab plane and 2.32 along c, with a root mean square of 2.91.", "The resistivity times λ is 16.8 × 10⁻¹⁶ Ω m² in the ab plane and 29.6 along c, with a harmonic mean of 19.6.", "The mean plasma frequency is 2.27 eV for the majority spin and 1.82 eV for the minority spin, which add in squares. In these sums the two spins have 0.29 and 0.17 states per eV and atom, with root-mean-square velocities of 3.26 and 3.36 × 10⁵ m/s. With one relaxation time, the current's spin polarisation is 22%, in favour of the majority spin."]}, "run_times": {"this_property": ["r²SCAN single point with band energies, 5 runs (8 atoms, 800 k-points, spin-polarised): from 17 s to 60 s (both of those: bands at 320 k-points) on 16 vCPUs, summing to 2.7 min.", "BoltzTraP2, band interpolation and Boltzmann transport, 3 runs (8 atoms): from 5 s (14 bands, 387 irreducible k-points) to 6 s (13 bands, 161 irreducible k-points) on 4 vCPUs (AMD EPYC), summing to 17 s.", "Together these used 44 vCPU-minutes."]}}